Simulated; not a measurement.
{"formula": "ZrSiTe", "space_group": "P4/nmm", "property": "plasma frequency and Fermi velocity", "method": {"name": "r²SCAN+rVV10", "program": "The DFT code and BoltzTraP2 26.3.1", "known_error": "In our tests on 28 metals, its plasma frequencies missed the measured ones by 13% in the median and were mostly too high, most of all in the magnets Fe and FeSn, at 1.7 and 2.6 times the measured."}, "notes": ["BoltzTraP2 interpolated the bands from 2394 irreducible k-points. The sums over the Fermi surface are at 300 K, without spin–orbit coupling. The plasma frequency is Drude's, unscreened. All electrons are taken to have one mean free path λ, which isn't calculated. Correlations that make electrons heavier are left out."], "structure": {"origin_choice": 2, "cell": {"a": 3.683, "c": 9.877}, "sites": [["Zr", "2c", 0.25, 0.25, 0.2156], ["Si", "2a", 0.75, 0.25, 0], ["Te", "2c", 0.25, 0.25, 0.6485]], "relaxed_in": "r²SCAN+rVV10", "starting_structure": "a measured one from the Crystallography Open Database"}, "values": {"plasma_frequency_eV": 3.42, "rms_fermi_velocity_1e5_m_per_s": 7.03, "resistivity_times_mean_free_path_1e-16_ohm_m2": 31.2, "lowest_plasma_frequency_eV": 1.37, "highest_plasma_frequency_eV": 4.07, "resistivity_times_mean_free_path_along_best_axis_1e-16_ohm_m2": 22.6, "resistivity_times_mean_free_path_along_worst_axis_1e-16_ohm_m2": 128}, "ground_state": {"method": "r²SCAN+rVV10", "program": "dft", "energy_above_hull_meV_per_atom": 0, "magnetic_order": "none"}, "notes_on_the_results": {"notes": ["The plasma frequency is 4.07 eV in the ab plane and 1.37 along c, with a root mean square of 3.42.", "The resistivity times λ is 22.6 × 10⁻¹⁶ Ω m² in the ab plane and 128 along c, with a harmonic mean of 31.2."]}, "run_times": {"this_property": ["r²SCAN+rVV10 single point with band energies (6 atoms, 324 k-points, bands at 72 k-points): 7 s on 4 vCPUs (AMD EPYC).", "r²SCAN+rVV10 single point with band energies, 8 runs (6 atoms, 324 k-points): from 4 s (bands at 164 k-points) to 47 s (bands at 2,394 k-points) on 16 vCPUs, summing to 88 s.", "BoltzTraP2, band interpolation and Boltzmann transport, 5 runs (6 atoms): from 4 s (4 bands, 72 irreducible k-points) to 36 s (4 bands, 2,394 irreducible k-points) on 4 vCPUs (Intel Xeon), summing to 55 s.", "Together these used 28 vCPU-minutes."]}}